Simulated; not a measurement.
{"formula": "Co3Ni12Ir", "space_group": "P4/mmm", "property": "band gap", "method": {"name": "HSE06, without phonons or spin–orbit coupling", "program": "dft", "known_error": "In our tests HSE06 closed several narrow gaps, of up to 0.3 eV, and an optical one of 0.75 eV. A zero can also be false where the real crystal has a lower symmetry."}, "notes": ["The remaining notes are on the crystal's structure and ground state.", "r²SCAN puts the magnetic metals Cr, Fe and Co too low in energy beside many of their compounds, so one that has been made can seem unstable, most of all where that element is among its competing phases.", "The magnetic orders were compared without spin–orbit coupling, which is strong on Ir, and can change which is lowest.", "r²SCAN can give a metal moments that are too large, or that the real one lacks, and can choose the wrong order."], "structure": {"cell": {"a": 3.559, "c": 13.758}, "sites": [["Co", "1a", 0, 0, 0], ["Co", "2g", 0, 0, 0.2446], ["Ni", "1c", 0.5, 0.5, 0], ["Ni", "1d", 0.5, 0.5, 0.5], ["Ni", "2h", 0.5, 0.5, 0.2456], ["Ni", "4i", 0, 0.5, 0.1226], ["Ni", "4i", 0, 0.5, 0.3677], ["Ir", "1b", 0, 0, 0.5]], "relaxed_in": "r²SCAN", "starting_structure": "a calculated one from the Alexandria database"}, "values": {"band_gap_eV": 0.0}, "ground_state": {"method": "r²SCAN", "program": "dft", "energy_above_hull_meV_per_atom": 31, "band_gap_eV": 0.0, "band_gap_with_spin_orbit_eV": 0.0, "magnetic_order": "ferromagnetic"}, "notes_on_the_results": {"notes": ["Neither spin has a gap at the Fermi level in HSE06."]}, "run_times": {"this_property": ["HSE06 single point with band energies (16 atoms, 98 k-points, bands at 12 k-points, spin-polarised): 15 min on 16 vCPUs (AMD EPYC).", "HSE06 single point (16 atoms, 98 k-points, spin-polarised): 7.9 min on 16 vCPUs (Intel Xeon).", "Together these used 6.0 vCPU-hours."]}}